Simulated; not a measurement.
{"formula": "ZrNiP2", "space_group": "Pnma", "property": "optical response and colour of a metal", "method": {"name": "r²SCAN", "program": "dft", "known_error": "In our tests on 21 metals, its reflectance near 633 nm missed the measured one by 4 percentage points in the median, but by 19 to 28 in copper, TiN and AuAl₂, and in an earlier test by 38 in VN."}, "notes": ["The spectrum is that of independent particles, without local fields or spin–orbit coupling. The free electrons' damping isn't calculated, but taken as 0.1 eV. The transitions between bands are smeared by 0.1 eV, and their lifetimes, which would smooth peaks and dips, are left out.", "A reflectance is a flat surface's at normal incidence, and the colour is that of its mirror reflection in daylight. They and ε are means over polarisations. The film is free-standing and has that mean ε, and the sunlight is AM1.5G. The sphere is far smaller than the wavelength, and a value for a range is a mean over photon energy.", "The lowest plasmon is taken as the first energy at which ε₁ rises through zero with an ε₂ under 2, or under 5 if that zero is sharp. The strongest peak of energy loss can lie far higher. Over 8 eV ε₁ often grazes zero, so the plasmon can be many eV wide, and another zero could have counted. Its energy hasn't been tested against measurement."], "caution": "The crystal's structure or ground state is in some doubt; see the notes after the results.", "structure": {"cell": {"a": 5.704, "b": 3.507, "c": 12.155}, "sites": [["Zr", "4c", 0.0126, 0.25, 0.1523], ["Ni", "4c", 0.0174, 0.25, 0.3967], ["P", "4c", 0.143, 0.25, 0.695], ["P", "4c", 0.2717, 0.25, 0.9551]], "relaxed_in": "r²SCAN", "starting_structure": "a calculated one from the Alexandria database"}, "values": {"unscreened_plasma_energy_of_free_electrons_eV": 3.01, "least_unscreened_plasma_energy_over_polarisations_eV": 2.77, "polarisation_of_plasmon_and_onset": "along b", "lowest_plasmon_eV": 19.73, "interband_onset_eV": null, "reflectance_percent": {"450 nm": 44, "550 nm": 46, "633 nm": 50, "650 nm": 50}, "permittivity_at_633_nm": {"ε1": 3.9, "ε2": 19}, "interband_ε2": {"0.5 eV": 50, "0.75 eV": 42, "1 eV": 28, "1.25 eV": 22, "1.5 eV": 20, "2 eV": 18, "3 eV": 15, "5 eV": 12}, "colour_CIELAB": {"L*": 74, "a*": 3, "b*": 3, "C*": 4}, "sunlight_absorbed_by_an_opaque_piece_percent": 48, "daylight_through_a_10_nm_film_percent": 28, "width_of_hyperbolic_range_eV": 0.0, "absorption_of_a_small_sphere_in_water_um2_per_um3": {"400 to 700 nm": 13, "700 to 1350 nm": 5.6}, "mean_interband_ε2_from_800_to_2500_nm": 31}, "ground_state": {"method": "r²SCAN", "program": "dft", "energy_above_hull_meV_per_atom": 84, "magnetic_order": "none"}, "notes_on_the_results": {"notes": ["The free electrons' plasma energy is 3.01 eV (2.8 along a, 3.4 along b and 2.8 along c). The plasmon is given for light polarised along b, where the crystal conducts best. That polarisation's ε₁ first rises through zero at 0.69 eV, but with an ε₂ of 44 that is too damped to count as a plasmon. The lowest zero that is sharp, or has little loss, is the plasmon at 19.73 eV.", "For light polarised along b, the ε₂ of the transitions between bands is already over 1 at 0.3 eV, the lowest energy that is looked at, so no onset is given. A clear window, in which it stays under 1 just above the plasmon, is looked for only where the plasmon lies under 5 eV.", "At 633 nm, depending on the polarisation, it reflects 48% along a, 50% along b and 51% along c, a contrast of 2 points by the unrounded values.", "The absorption of a small sphere of it in water has no strong, clear peak between 0.5 and 5 eV, but rises to 40 μm² per μm³ by 5 eV. The sphere's plasmon needs ε₁ near −3.5 and a small ε₂.", "From 1.32 eV to 1.72 eV, ε₁ is negative for one polarisation and positive for another, and that is the widest of several such stretches. But to count as hyperbolic it has to be larger in size than ε₂ in both, and no such range is 0.05 eV wide. Within that stretch it comes nearest at 1.48 eV, where ε is 6.9 + 21i along a, −3.0 + 24i along b and 11 + 17i along c.", "The remaining notes are on the crystal's structure and ground state.", "Another structure of this formula, one from the Materials Project in space group P4/nmm, lies 59 meV per atom below the crystal."]}, "run_times": {"this_property": ["r²SCAN single point with independent-particle optics (16 atoms, 252 k-points, 126-point k-mesh for the optics, 196 bands, k·p interpolation between the k-points): 3.2 min on 4 vCPUs (Intel Xeon)."]}}